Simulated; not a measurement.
{"material": "amorphous SiO₂/largely crystalline HfO₂ with an oxide layer of 75% Eu and 25% Rb", "family": "dipole layers between amorphous silica and largely crystalline hafnia", "design": {"dopant": "Rb", "codopant": "Eu", "share": 75}, "added_cations_1e14_per_cm2": {"Eu": 5.44, "Rb": 1.81}, "method": "Learned potentials made this structure. NEP89 quenched the two films, and PET-MAD relaxed them, and then, with every mass set to 25 u, melted the middle of the stack at 5000 K, held it at 3200 K for 4.5 ps, cooled it to 1400 K in 9 ps and then to 100 K, and relaxed it. r²SCAN in VASP at 420 eV (PAW, Γ point, dipole correction) then relaxed it for up to 12 steps, towards 0.12 eV/Å. Atoms tagged 0 stayed where the potentials put them, and those tagged 2 moved as one body. A threshold shift is the vacuum step of a blank, which is the same stack with a layer of HfO₂, less this stack's. The learned potential is poor for open 4f shells, so it melted Y in place of Eu, and only the DFT relaxation tells the two apart. There Eu is trivalent, with its 4f electrons held in the core, so their levels are left out of the gap. Our DFT code has no PAW file of Eu, Gd or Yb with 4f in the core, so VASP calculated these cells. The undoped ones are our DFT code's.", "check_against_measurements": "This method missed its check: for six elements, differences between mean shifts were 0.32 V off, where 0.25 was allowed and predicting no change gives 0.44. That supports a large change's direction, and not its size. The other quantities are unchecked. No measured shift was compared for Eu. No measured shift was compared for Rb.", "limits": "There is no silicon channel, gate metal or fixed charge, and the layer was put at the interface by hand. The potentials have no explicit long-range electrostatics. PET-MAD's energies favour large dipoles more than r²SCAN's do, so it probably exaggerates differences between layers. The slab's free faces can set its gap. The melt's height is fixed by an assumed volume for each oxide, which the added thickness mostly repeats.", "note": "This is one small glass. Its step scatters from glass to glass by 0.6 to 1.2 V, depending on the layer, so only the mean of many is a prediction. A state's shares are of its weight inside VASP's PAW spheres, and another division would give other shares.", "zero_of_the_shifts": "The blank only adds HfO₂ to HfO₂, which should shift nothing, yet its vacuum step lies 0.26 ± 0.05 V from that of the stack with no layer, for an unknown cause. So the zero of these shifts is unsure by about that much, and those from the blank were mostly more negative than the measured ones.", "threshold_shift_of_all_cells_V": {"mean": -0.809, "standard_error": 0.083, "cells": 127, "mean_from_the_stack_with_no_layer": -0.547}, "r2SCAN": {"vacuum_step_hafnia_less_silica_eV": -0.199, "slab_gap_eV": 3.959, "highest_filled_state_shares": {"O": 0.85, "Si": 0.0, "Hf": 0.06, "Eu": 0.09, "Rb": 0.0}, "lowest_empty_state_shares": {"O": 0.42, "Si": 0.24, "Hf": 0.06, "Eu": 0.28, "Rb": 0.01}, "threshold_shift_V": -0.349, "largest_force_left_eV_per_angstrom": 0.183, "dopants": {"Eu": {"effective_coordination_number": 4.81, "oxygen_bond_angstrom": 2.28, "share_of_its_oxygens_on_Si": 0.23, "share_of_its_oxygens_on_Hf": 0.64}, "Rb": {"effective_coordination_number": 5.38, "oxygen_bond_angstrom": 2.835, "share_of_its_oxygens_on_Si": 0.33, "share_of_its_oxygens_on_Hf": 0.58}}, "Si_O_Si_bridges": 46, "oxygens_on_one_Si": 4, "O_O_bonds": 0}, "structure_from_the_learned_potentials": {"cell_angstrom": [10.5, 10.5, 29.0], "elements": "O O Si Si O O O O O Si O O O Si Si Si O O Si O Si O O Si O Si O Si O O O O O O O Si Si O Si O Si Si Si O O O Si Si O Si O O O O Si O O Si O O O O O O Si O O O O O Si O Hf O O O O Hf Hf Hf O O O O O Hf O Hf O Hf O O O O Hf Hf O O Hf O O O Hf Hf Hf O O O O Hf O O Hf O O Hf Hf O O O O O O O O Hf O Hf O O O O Hf O O O Hf Hf O Hf O O Hf O Eu O O O O Eu O O Eu Eu O Eu Rb O Eu O O Rb", "tags": "010111000101001111101011001110110110000000100001010000011011101101010011221212221111212121112222121211121222112221121122122111121112122122211212111111111111111111", "positions_angstrom": [[4.548, 9.423, 6.059], [9.841, 3.469, 9.135], [1.286, 8.733, 8.669], [0.626, 2.549, 9.537], [3.56, 1.666, 13.479], [3.47, 1.293, 10.662], [8.358, 1.677, 8.23], [8.595, 7.397, 7.523], [8.01, 4.345, 7.335], [4.268, 6.722, 10.007], [7.079, 8.586, 5.57], [0.377, 1.479, 10.736], [4.397, 6.359, 8.446], [4.321, 5.8, 6.95], [5.427, 8.778, 11.865], [3.43, 0.713, 12.225], [8.822, 8.552, 9.808], [8.465, 8.946, 14.8], [9.419, 5.702, 11.366], [0.946, 1.65, 8.212], [9.374, 7.291, 8.922], [2.76, 8.645, 7.981], [5.891, 1.249, 9.452], [4.781, 4.342, 11.485], [8.089, 6.135, 5.344], [7.242, 4.876, 5.99], [4.775, 8.216, 10.452], [4.43, 1.997, 9.56], [4.701, 10.17, 12.204], [6.336, 0.711, 5.088], [2.693, 6.336, 10.345], [1.725, 3.692, 9.954], [6.229, 2.314, 7.127], [8.507, 4.528, 11.941], [7.848, 2.558, 13.654], [0.662, 1.818, 6.601], [0.393, 9.435, 5.994], [3.767, 2.085, 8.062], [6.037, 2.273, 5.53], [2.039, 2.406, 6.025], [8.977, 3.139, 7.799], [6.831, 1.205, 8.128], [0.71, 10.466, 11.243], [0.237, 0.528, 5.695], [6.647, 10.227, 7.507], [4.456, 2.57, 5.389], [3.451, 2.866, 6.644], [8.699, 8.684, 11.408], [1.895, 8.942, 5.552], [2.001, 4.962, 10.938], [9.952, 2.892, 6.516], [6.951, 3.549, 5.018], [3.434, 4.455, 6.926], [9.718, 8.455, 5.401], [8.378, 7.651, 5.936], [4.736, 3.474, 10.12], [3.186, 4.482, 11.996], [3.227, 8.516, 6.407], [7.147, 9.046, 11.85], [0.549, 5.424, 11.586], [1.931, 10.47, 12.311], [3.613, 6.975, 6.08], [7.49, 5.237, 14.184], [5.216, 5.805, 10.939], [6.135, 9.835, 6.009], [9.053, 5.974, 9.805], [0.512, 7.299, 8.845], [9.024, 7.19, 12.102], [0.296, 9.447, 7.607], [5.799, 5.492, 6.384], [7.441, 4.012, 13.151], [1.264, 9.526, 10.048], [1.473, 0.142, 22.452], [5.308, 8.897, 21.973], [9.035, 9.27, 18.007], [0.105, 0.146, 23.925], [1.286, 7.194, 20.296], [9.31, 1.892, 23.553], [1.472, 7.143, 22.451], [9.31, 8.891, 23.555], [6.21, 9.368, 18.156], [8.828, 3.969, 16.875], [3.952, 0.2, 19.999], [6.123, 7.212, 15.917], [5.353, 7.146, 23.931], [5.022, 5.659, 16.603], [8.165, 0.142, 23.981], [5.238, 5.23, 19.834], [2.585, 1.892, 22.169], [0.006, 5.518, 19.898], [2.085, 3.298, 16.486], [9.256, 3.824, 19.769], [0.106, 7.145, 23.926], [8.165, 3.643, 23.98], [4.057, 8.891, 23.556], [6.722, 7.143, 22.457], [9.032, 1.737, 18.264], [0.058, 5.398, 21.968], [2.546, 0.142, 18.516], [7.833, 1.893, 22.169], [1.128, 5.393, 18.217], [9.166, 0.088, 20.212], [7.777, 3.49, 18.432], [1.473, 3.643, 22.452], [5.147, 8.983, 19.817], [8.164, 7.142, 23.982], [5.353, 0.144, 23.93], [7.834, 5.394, 22.168], [3.764, 5.49, 18.324], [5.063, 1.927, 19.814], [7.836, 8.892, 22.169], [5.354, 3.644, 23.932], [4.057, 5.392, 23.558], [6.375, 5.065, 18.114], [9.306, 7.062, 19.646], [4.058, 1.891, 23.558], [7.756, 0.153, 18.731], [3.634, 8.594, 18.519], [0.058, 8.897, 21.969], [5.307, 5.397, 21.974], [1.116, 9.073, 18.2], [0.105, 3.644, 23.924], [2.912, 3.643, 23.98], [3.747, 1.986, 18.191], [3.954, 3.641, 20.054], [10.358, 1.841, 19.893], [6.508, 3.651, 20.313], [6.722, 0.142, 22.458], [6.472, 0.13, 20.362], [5.916, 7.13, 20.236], [0.851, 7.466, 16.169], [2.913, 0.142, 23.98], [2.102, 7.2, 17.664], [0.058, 1.897, 21.967], [2.586, 8.893, 22.165], [1.21, 0.159, 20.302], [9.309, 5.392, 23.554], [6.721, 3.643, 22.457], [5.306, 1.898, 21.974], [2.483, 3.656, 18.475], [1.142, 1.803, 18.329], [2.912, 7.142, 23.979], [10.309, 8.848, 19.785], [2.585, 5.393, 22.167], [3.951, 2.004, 15.629], [6.51, 1.86, 18.36], [5.897, 3.878, 12.521], [9.815, 9.798, 11.869], [4.796, 4.029, 15.671], [10.2, 9.32, 16.177], [5.271, 7.791, 13.106], [3.064, 10.482, 16.56], [4.876, 9.109, 16.408], [10.433, 2.611, 16.528], [9.713, 0.867, 15.542], [7.186, 7.323, 14.034], [8.613, 6.603, 16.997], [5.814, 0.401, 15.488], [7.744, 0.6, 14.53], [1.26, 3.598, 20.256], [3.541, 7.078, 16.26], [2.32, 6.816, 13.84]]}, "structure_after_r2SCAN": {"cell_angstrom": [10.5, 10.5, 29.0], "elements": "O O Si Si O O O O O Si O O O Si Si Si O O Si O Si O O Si O Si O Si O O O O O O O Si Si O Si O Si Si Si O O O Si Si O Si O O O O Si O O Si O O O O O O Si O O O O O Si O Hf O O O O Hf Hf Hf O O O O O Hf O Hf O Hf O O O O Hf Hf O O Hf O O O Hf Hf Hf O O O O Hf O O Hf O O Hf Hf O O O O O O O O Hf O Hf O O O O Hf O O O Hf Hf O Hf O O Hf O Eu O O O O Eu O O Eu Eu O Eu Rb O Eu O O Rb", "tags": "010111000101001111101011001110110110000000100001010000011011101101010011221212221111212121112222121211121222112221121122122111121112122122211212111111111111111111", "positions_angstrom": [[4.548, 9.423, 6.059], [9.848, 3.464, 9.13], [1.286, 8.733, 8.669], [0.633, 2.547, 9.538], [3.583, 1.724, 13.388], [3.459, 1.274, 10.621], [8.358, 1.677, 8.23], [8.595, 7.397, 7.523], [8.01, 4.345, 7.335], [4.292, 6.719, 10.009], [7.079, 8.586, 5.57], [0.383, 1.479, 10.737], [4.397, 6.359, 8.446], [4.321, 5.8, 6.95], [5.437, 8.777, 11.871], [3.443, 0.712, 12.187], [8.829, 8.555, 9.79], [8.664, 8.778, 14.704], [9.445, 5.667, 11.297], [0.946, 1.65, 8.212], [9.376, 7.291, 8.912], [2.76, 8.645, 7.981], [5.894, 1.24, 9.448], [4.818, 4.32, 11.466], [8.089, 6.135, 5.344], [7.242, 4.876, 5.99], [4.803, 8.206, 10.449], [4.436, 1.989, 9.55], [4.716, 10.178, 12.165], [6.336, 0.711, 5.088], [2.716, 6.331, 10.339], [1.749, 3.68, 9.926], [6.229, 2.314, 7.127], [8.533, 4.476, 11.815], [7.94, 2.436, 13.433], [0.662, 1.818, 6.601], [0.393, 9.435, 5.994], [3.767, 2.085, 8.062], [6.037, 2.273, 5.53], [2.039, 2.406, 6.025], [8.977, 3.139, 7.799], [6.831, 1.205, 8.128], [0.723, 10.466, 11.243], [0.237, 0.528, 5.695], [6.647, 10.227, 7.507], [4.456, 2.57, 5.389], [3.451, 2.866, 6.644], [8.718, 8.669, 11.392], [1.895, 8.942, 5.552], [2.031, 4.948, 10.913], [9.952, 2.892, 6.516], [6.951, 3.549, 5.018], [3.434, 4.455, 6.926], [9.718, 8.455, 5.401], [8.378, 7.651, 5.936], [4.762, 3.465, 10.093], [3.218, 4.452, 11.961], [3.227, 8.516, 6.407], [7.168, 9.033, 11.838], [0.568, 5.396, 11.54], [1.943, 10.476, 12.304], [3.613, 6.975, 6.08], [7.675, 5.098, 14.117], [5.243, 5.79, 10.923], [6.135, 9.835, 6.009], [9.057, 5.952, 9.745], [0.512, 7.299, 8.845], [9.062, 7.158, 12.024], [0.296, 9.447, 7.607], [5.799, 5.492, 6.384], [7.527, 3.919, 13.05], [1.275, 9.528, 10.044], [1.592, 0.017, 22.349], [5.427, 8.771, 21.87], [9.194, 9.185, 17.919], [0.224, 0.021, 23.822], [1.423, 7.056, 20.186], [9.429, 1.766, 23.45], [1.591, 7.017, 22.348], [9.429, 8.765, 23.452], [6.355, 9.251, 18.073], [8.892, 3.893, 16.809], [4.095, 0.067, 19.902], [6.218, 7.041, 15.867], [5.472, 7.02, 23.828], [5.112, 5.542, 16.584], [8.284, 0.016, 23.878], [5.36, 5.102, 19.766], [2.704, 1.767, 22.066], [0.111, 5.384, 19.818], [2.252, 3.241, 16.442], [9.38, 3.712, 19.673], [0.224, 7.02, 23.823], [8.284, 3.517, 23.876], [4.176, 8.766, 23.453], [6.84, 7.017, 22.354], [9.143, 1.634, 18.195], [0.176, 5.273, 21.865], [2.66, 0.02, 18.454], [7.952, 1.767, 22.066], [1.253, 5.221, 18.178], [9.292, -0.03, 20.12], [7.885, 3.362, 18.364], [1.591, 3.517, 22.349], [5.293, 8.86, 19.725], [8.283, 7.016, 23.879], [5.472, 0.019, 23.827], [7.953, 5.268, 22.065], [3.865, 5.389, 18.313], [5.192, 1.789, 19.727], [7.954, 8.766, 22.066], [5.472, 3.519, 23.828], [4.176, 5.266, 23.454], [6.47, 4.918, 18.049], [9.448, 6.952, 19.554], [4.177, 1.766, 23.455], [7.888, 0.034, 18.642], [3.776, 8.473, 18.456], [0.177, 8.771, 21.866], [5.426, 5.272, 21.871], [1.266, 8.93, 18.169], [0.224, 3.518, 23.821], [3.031, 3.518, 23.876], [3.862, 1.845, 18.123], [4.089, 3.498, 19.962], [10.478, 1.714, 19.806], [6.631, 3.518, 20.224], [6.841, 0.016, 22.355], [6.608, 0.006, 20.267], [6.047, 7.003, 20.137], [0.969, 7.246, 16.206], [3.032, 0.017, 23.877], [2.231, 7.043, 17.694], [0.176, 1.772, 21.864], [2.705, 8.767, 22.062], [1.339, 0.052, 20.207], [9.428, 5.267, 23.451], [6.84, 3.517, 22.354], [5.425, 1.772, 21.87], [2.604, 3.527, 18.44], [1.262, 1.692, 18.249], [3.031, 7.017, 23.876], [10.428, 8.728, 19.702], [2.704, 5.267, 22.064], [4.081, 1.922, 15.576], [6.625, 1.73, 18.269], [5.954, 3.864, 12.478], [9.826, 9.792, 11.857], [4.943, 3.976, 15.562], [10.443, 9.224, 16.089], [5.277, 7.796, 13.113], [3.085, 10.351, 16.479], [4.964, 8.982, 16.309], [10.557, 2.564, 16.414], [9.824, 0.789, 15.412], [7.273, 7.206, 13.968], [8.677, 6.54, 16.966], [5.934, 0.302, 15.372], [7.883, 0.455, 14.349], [1.376, 3.46, 20.187], [3.631, 6.934, 16.255], [2.374, 6.41, 13.977]]}, "run_times": ["melt and quench of 2 cells with the learned potential PET-MAD, 64 runs (162 atoms): 2,958 to 5,435 s each on 4 vCPUs (AMD EPYC, Intel Xeon).", "r²SCAN relaxation in VASP, 127 runs (162 atoms): 1,085 to 6,194 s each on 16 vCPUs (AMD EPYC, Intel Xeon).", "HSE06 single point in VASP, 4 runs (162 atoms): 1,265 to 1,934 s each on 16 vCPUs (AMD EPYC, Intel Xeon)."]}